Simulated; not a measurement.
{"formula": "Na3Sc2PaSe6", "space_group": "C2/m", "property": "altermagnetism and spin splitting", "method": {"name": "r²SCAN", "program": "dft", "known_error": "Its classing of a given order agreed with a second analysis for all 137 antiferromagnets in our tests, so it is as sure as the calculated order and structure."}, "notes": ["These values belong to the calculated collinear order, which may well not be the real one, and another order would have others.", "The values leave out spin–orbit coupling.", "The remaining notes are on the crystal's structure and ground state.", "Few compounds of Pa have been made, so a missing competing phase is likelier than usual.", "A partly filled 5f shell has several states in r²SCAN, and a calculation can end in one that is up to 0.1 eV per atom above the lowest, with another gap and another ranking of the magnetic orders.", "The moments on protactinium are the spins alone, without the orbital moment, which opposes the spin and is usually as large or larger. The real moments on protactinium, and their order, may be quite different, or they may vanish.", "r²SCAN puts the filled 5f levels of protactinium too high and the empty ones too low, which can close a gap.", "r²SCAN can give a metal moments that are too large, or that the real one lacks, and can choose the wrong order."], "values": {"is_altermagnet": false, "largest_spin_moment_within_a_sphere_μB": 1.11}, "structure": {"cell": {"a": 6.947, "b": 12.033, "c": 7.326, "beta": 108.48}, "sites": [["Na", "2a", 0, 0, 0], ["Na", "4g", 0, 0.3356, 0], ["Sc", "4h", 0, 0.1673, 0.5], ["Pa", "2d", 0, 0.5, 0.5], ["Se", "4i", 0.2298, 0, 0.7266], ["Se", "8j", 0.2487, 0.3273, 0.7268]], "relaxed_in": "r²SCAN", "starting_structure": "a calculated one from the Alexandria database"}, "ground_state": {"method": "r²SCAN", "program": "dft", "energy_above_hull_meV_per_atom": 23, "magnetic_order": "antiferromagnetic"}, "notes_on_the_results": {"notes": ["In the calculated order, spins are parallel out to 6.95 Å, and opposed in all of the Pa–Pa pairs at 7.33 Å and in all at 8.35 Å. The real crystal's pattern can be another.", "It isn't an altermagnet, since a translation takes one spin's atoms to the other's, which makes the two spins' bands the same at every k-point. None of the orders that were searched is one."]}}